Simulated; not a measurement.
{"material": "amorphous Ti₀.₇La₀.₃O₁.₈₅ on GaN", "family": "amorphous insulators on GaN and silicon carbide", "design": {"channel": "GaN", "host": "Ti", "guest": "La", "share": 0.3, "nitrogen": 0}, "what": "one cell of amorphous Ti₀.₇La₀.₃O₁.₈₅", "formula": "La10Ti24O63", "method": "Quenched from the melt with the learned potential PET-MAD, which also gave the vibrations, and relaxed with its cell in r²SCAN (our DFT code). The gap with vibrations is from one snapshot, so its difference from the gap at rest is noisy. A gap is at Γ. It passes over one filled level for every 20 anions, and up to as many empty ones that are spread over fewer than ten atoms. The number of empty levels that are passed over is 0 in r²SCAN, 0 in HSE06, and in dielectric-dependent PBE0 0 at rest and 2 in the snapshot. So those four gaps may not all end on the same level. With no empty level passed over in each, and the same filled ones, the gaps would be 3.49, 4.69, 5.27 and 4.33 eV. Our DFT code is version 0.2.0, and VASP is version 6.6.1, in our patched build r10. PET-MAD gives forces in two ways, as the gradient of its energy and by a quicker direct prediction, which needn't agree with it. This cell was quenched with the gradient, and the glasses in the method's own check against measurements with the direct forces. The optical permittivity is from r²SCAN in VASP.", "check_against_measurements": {"summary": "Barriers for holes were compared with 18 photoemission values from three groups, mostly of simple oxides on GaN. A change of insulator within one group's values was 0.63 eV off, against 1.03 eV for predicting no change, but among the metal oxides alone it was hardly better than predicting no change. Barriers for electrons failed the same check (1.6 eV off, no better than no change), and oxynitrides, the interface's own dipole and the other properties are unchecked.", "properties": {"barrier for holes": {"bar": "missed, with an error in a change of 0.63 eV, where 0.5 was allowed and predicting no change gives 1.03", "least_change_taken_as_resolved": "0.65 eV"}}, "failed": {"barrier for electrons": "an error in a change of 1.63 eV, against a bar of 0.50 and 1.60 for predicting no change"}}, "known_limit": "Against 12 measured cases on GaN and SiC, ten of this method's conduction edges were within about 0.8 eV, as often high as low. MgO's was about 3 eV too low, and that of an oxide of Al and Ti 1.5 eV too high. So a change in the barrier for electrons between insulators was no better than predicting none.", "caveats": ["By our own rule, a cell is partly crystallised if its cations' strongest Bragg peak is over half a perfect crystal's. Glassy ones have 0.15 to 0.4 of it, and some lie between.", "The hybrid's gaps of these glasses can miss those of real films by about 2 eV either way. Silica's is 9.9 eV against a measured 8.9 (Afanas'ev and Stesmans, 2000), and MgO's barriers on GaN are 2.3 eV for holes and 0.1 for electrons, against a measured 1.2 and 2.8 (Supardan and colleagues, 2019)."], "quench_ps": 14.1, "partly_crystallised": false, "density_g_cm3": 4.345, "optical_permittivity_zz": 4.325, "gap_ev": {"r2scan": 3.492, "hse06": 4.685, "dielectric_dependent_pbe0": 5.273, "dielectric_dependent_pbe0_with_vibrations": 4.661}, "cations": {"La": {"anions_around": 7.8, "median_bond_angstrom": 2.509}, "Ti": {"anions_around": 5.25, "median_bond_angstrom": 1.907}}, "largest_force_left_ev_angstrom": 0.043, "structure_from_learned_potential": {"lattice_angstrom": [[11.17, 0.0, 0.0], [0.0, 11.17, 0.0], [0.0, 0.0, 11.17]], "sites_fractional": [["Ti", 0.8485, 0.5094, 0.895], ["O", 0.0536, 0.6599, 0.2521], ["Ti", 0.0837, 0.1244, 0.6736], ["O", 0.6606, 0.8633, 0.1524], ["O", 0.3652, 0.384, 0.4965], ["O", 0.0405, 0.0105, 0.5742], ["La", 0.0098, 0.9443, 0.2341], ["La", 0.4162, 0.6116, 0.7591], ["Ti", 0.3414, 0.1534, 0.7294], ["Ti", 0.871, 0.5591, 0.602], ["Ti", 0.5534, 0.7771, 0.0392], ["Ti", 0.27, 0.7235, 0.2916], ["Ti", 0.2164, 0.3485, 0.5611], ["O", 0.7058, 0.2493, 0.7458], ["O", 0.7896, 0.6514, 0.2156], ["O", 0.3368, 0.1396, 0.0378], ["O", 0.0109, 0.9875, 0.9359], ["O", 0.4249, 0.3724, 0.1422], ["La", 0.0107, 0.2898, 0.1398], ["O", 0.857, 0.878, 0.368], ["O", 0.8562, 0.2313, 0.5574], ["O", 0.4246, 0.6344, 0.5561], ["O", 0.6224, 0.1123, 0.1674], ["O", 0.232, 0.9239, 0.9943], ["Ti", 0.1362, 0.615, 0.585], ["O", 0.2304, 0.4892, 0.6616], ["Ti", 0.5444, 0.9836, 0.2251], ["O", 0.8689, 0.0782, 0.135], ["O", 0.6687, 0.7963, 0.9237], ["Ti", 0.7642, 0.1802, 0.216], ["O", 0.4265, 0.7463, 0.9222], ["O", 0.4841, 0.2112, 0.6632], ["O", 0.7991, 0.6967, 0.6167], ["O", 0.6491, 0.0577, 0.8819], ["O", 0.8041, 0.4601, 0.7297], ["Ti", 0.6343, 0.3696, 0.8381], ["O", 0.9975, 0.5904, 0.4838], ["O", 0.3961, 0.0518, 0.2692], ["O", 0.2169, 0.6097, 0.4212], ["O", 0.5547, 0.6335, 0.0983], ["Ti", 0.1399, 0.0738, 0.9613], ["O", 0.4369, 0.8931, 0.113], ["O", 0.2678, 0.6675, 0.1211], ["O", 0.9392, 0.8047, 0.084], ["La", 0.7958, 0.9659, 0.9744], ["O", 0.5343, 0.2896, 0.9344], ["O", 0.43, 0.0218, 0.7658], ["La", 0.6016, 0.3415, 0.5445], ["O", 0.2082, 0.8744, 0.239], ["O", 0.1087, 0.2364, 0.9657], ["Ti", 0.2804, 0.7679, 0.9902], ["O", 0.2365, 0.1835, 0.5958], ["O", 0.313, 0.2778, 0.8304], ["O", 0.9393, 0.4319, 0.2993], ["O", 0.642, 0.0015, 0.6196], ["O", 0.8512, 0.6692, 0.8537], ["O", 0.5779, 0.7421, 0.709], ["Ti", 0.7277, 0.7974, 0.3028], ["O", 0.555, 0.4777, 0.3974], ["O", 0.7859, 0.3126, 0.1352], ["O", 0.6212, 0.9449, 0.3626], ["O", 0.703, 0.4744, 0.9526], ["Ti", 0.9335, 0.6558, 0.1387], ["O", 0.0168, 0.5803, 0.7066], ["Ti", 0.8618, 0.3143, 0.4151], ["Ti", 0.2983, 0.0033, 0.1528], ["Ti", 0.4056, 0.533, 0.4326], ["O", 0.3883, 0.7897, 0.3615], ["La", 0.6319, 0.4764, 0.199], ["Ti", 0.0684, 0.5179, 0.3436], ["O", 0.3812, 0.5707, 0.2726], ["La", 0.1319, 0.4207, 0.8499], ["O", 0.5477, 0.4522, 0.734], ["La", 0.0308, 0.795, 0.7983], ["O", 0.9239, 0.353, 0.8773], ["La", 0.5183, 0.8323, 0.5207], ["O", 0.6453, 0.7189, 0.4064], ["O", 0.7102, 0.2709, 0.3623], ["Ti", 0.5827, 0.0865, 0.7438], ["O", 0.1675, 0.7558, 0.6394], ["O", 0.0574, 0.302, 0.679], ["O", 0.9277, 0.126, 0.7526], ["O", 0.1669, 0.4375, 0.2093], ["O", 0.2942, 0.4499, 0.9805], ["O", 0.1399, 0.0836, 0.1445], ["Ti", 0.3835, 0.2874, 0.9953], ["O", 0.9231, 0.1908, 0.3188], ["O", 0.1922, 0.6883, 0.8837], ["O", 0.9594, 0.5324, 0.0257], ["Ti", 0.3054, 0.4913, 0.1433], ["Ti", 0.7302, 0.7588, 0.7674], ["La", 0.8352, 0.9995, 0.5525], ["O", 0.8296, 0.8881, 0.7538], ["O", 0.1157, 0.3786, 0.4475], ["O", 0.1858, 0.067, 0.7885], ["O", 0.7973, 0.4532, 0.4961], ["Ti", 0.8829, 0.2777, 0.7298]]}, "structure_after_r2scan": {"lattice_angstrom": [[11.355, -0.036, 0.096], [-0.036, 10.24, -0.113], [0.096, -0.113, 11.657]], "sites_fractional": [["Ti", 0.8487, 0.5375, 0.9039], ["O", 0.0339, 0.6645, 0.2295], ["Ti", 0.0721, 0.1185, 0.6767], ["O", 0.6461, 0.8615, 0.1232], ["O", 0.3771, 0.3529, 0.5208], ["O", 0.0337, 0.9588, 0.6202], ["La", 0.0157, 0.9489, 0.2566], ["La", 0.3902, 0.6755, 0.7272], ["Ti", 0.3236, 0.1277, 0.7398], ["Ti", 0.8803, 0.597, 0.5938], ["Ti", 0.5462, 0.7623, 0.0193], ["Ti", 0.3025, 0.7426, 0.2946], ["Ti", 0.2171, 0.3536, 0.5804], ["O", 0.716, 0.2964, 0.7224], ["O", 0.7881, 0.6241, 0.1666], ["O", 0.3106, 0.1284, 0.0119], ["O", 0.9954, 0.9847, 0.9502], ["O", 0.4154, 0.3497, 0.1412], ["La", 0.986, 0.2974, 0.1536], ["O", 0.8498, 0.8721, 0.365], ["O", 0.9326, 0.187, 0.5605], ["O", 0.4485, 0.6346, 0.5292], ["O", 0.6024, 0.1229, 0.1601], ["O", 0.207, 0.899, 0.0002], ["Ti", 0.1426, 0.6302, 0.5719], ["O", 0.2372, 0.5091, 0.6648], ["Ti", 0.5246, 0.9754, 0.2144], ["O", 0.8529, 0.0868, 0.1526], ["O", 0.6696, 0.754, 0.9083], ["Ti", 0.7355, 0.1527, 0.2408], ["O", 0.4187, 0.7455, 0.9158], ["O", 0.4789, 0.172, 0.6978], ["O", 0.7703, 0.7293, 0.5758], ["O", 0.6318, 0.0193, 0.8534], ["O", 0.7933, 0.5914, 0.7519], ["Ti", 0.6168, 0.3882, 0.8344], ["O", 0.9933, 0.6355, 0.477], ["O", 0.3888, 0.0762, 0.2433], ["O", 0.2049, 0.6699, 0.4064], ["O", 0.5271, 0.6152, 0.0831], ["Ti", 0.1235, 0.0855, 0.9706], ["O", 0.4236, 0.8894, 0.0997], ["O", 0.2778, 0.6634, 0.1392], ["O", 0.885, 0.8378, 0.1387], ["La", 0.7929, 0.9551, 0.9731], ["O", 0.5233, 0.2913, 0.9268], ["O", 0.3865, 0.9613, 0.7553], ["La", 0.593, 0.2598, 0.5514], ["O", 0.218, 0.8857, 0.2471], ["O", 0.0727, 0.2498, 0.9695], ["Ti", 0.2784, 0.7458, 0.9961], ["O", 0.2347, 0.1588, 0.6093], ["O", 0.3007, 0.2771, 0.8304], ["O", 0.9466, 0.4286, 0.3366], ["O", 0.6367, 0.0248, 0.5871], ["O", 0.9139, 0.7053, 0.9427], ["O", 0.5712, 0.8074, 0.6942], ["Ti", 0.7494, 0.8052, 0.2518], ["O", 0.5729, 0.4253, 0.4067], ["O", 0.7695, 0.3184, 0.2029], ["O", 0.6464, 0.9621, 0.3212], ["O", 0.7097, 0.467, 0.9477], ["Ti", 0.9284, 0.6603, 0.1077], ["O", 0.0159, 0.6271, 0.6848], ["Ti", 0.8978, 0.2807, 0.4293], ["Ti", 0.2905, 0.0098, 0.1405], ["Ti", 0.4315, 0.4932, 0.4375], ["O", 0.4323, 0.8326, 0.3325], ["La", 0.6241, 0.4826, 0.207], ["Ti", 0.0674, 0.5461, 0.3412], ["O", 0.3889, 0.5526, 0.2943], ["La", 0.134, 0.4337, 0.8565], ["O", 0.5314, 0.4959, 0.7584], ["La", 0.0577, 0.8269, 0.8013], ["O", 0.9255, 0.4104, 0.8194], ["La", 0.5767, 0.8089, 0.4769], ["O", 0.659, 0.6895, 0.329], ["O", 0.7504, 0.203, 0.4097], ["Ti", 0.5492, 0.0009, 0.7312], ["O", 0.2112, 0.7621, 0.6405], ["O", 0.0807, 0.3139, 0.6784], ["O", 0.9269, 0.1449, 0.7645], ["O", 0.1619, 0.434, 0.232], ["O", 0.2768, 0.4421, 0.0054], ["O", 0.1301, 0.091, 0.1385], ["Ti", 0.376, 0.2901, 0.9877], ["O", 0.9787, 0.1719, 0.3365], ["O", 0.1954, 0.6671, 0.8823], ["O", 0.9539, 0.4927, 0.0322], ["Ti", 0.3022, 0.4759, 0.1628], ["Ti", 0.7179, 0.7522, 0.7535], ["La", 0.8417, 0.9675, 0.5573], ["O", 0.833, 0.8721, 0.7615], ["O", 0.144, 0.4371, 0.4723], ["O", 0.1608, 0.0583, 0.8009], ["O", 0.8568, 0.421, 0.5632], ["Ti", 0.8822, 0.2963, 0.7023]]}, "run_times": ["r²SCAN and HSE06 on the channel's crystal in our DFT code (4 atoms): 11 s on 16 vCPUs (Intel Xeon).", "melt and quench of the insulator on the channel with PET-MAD, 10 runs (291 atoms): 778 to 7,437 s each on 16 vCPUs (AMD EPYC, Intel Xeon).", "r²SCAN relaxation of the stack in our DFT code, 10 runs (381 atoms): 522 to 970 s each on 16 vCPUs (AMD EPYC, Intel Xeon).", "melt, quench and vibrations of the glass with PET-MAD, on its energy's gradient, 6 runs (97 atoms): 3,051 to 3,163 s each on 4 vCPUs (AMD EPYC).", "r²SCAN relaxation of the glass in our DFT code, 6 runs (97 atoms): 147 to 970 s each on 16 vCPUs (AMD EPYC).", "levels of the glass in our DFT code, once with HSE06 and twice with dielectric-dependent PBE0, 6 runs (97 atoms): 258 to 690 s each on 16 vCPUs (AMD EPYC, Intel Xeon)."]}